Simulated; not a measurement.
{"series": "surface segregation, as the cover changes (dopant: Se; crystal: Ge; face: (110))", "what_changes": "the cover", "about": "These values are gathered from the members' own records, and the series may have further members that aren't given here. A pair of members is compared in the methods that have both. The methods disagree on it if two put it in opposite orders, each by more than any stated margin, and it's otherwise too close to tell if one is within that margin. Signs are counted likewise. A percentage is null where the mean size is within the margin. Agreement between methods doesn't show that they're right.", "quantities": [{"quantity": "the segregation energy from a deep layer to the lowest site in the outermost layer of the atoms that it replaces, with any cover left in place, in eV", "methods_and_checks": ["Plane-wave PAW DFT on slabs in the DFT code, with no zero-point terms. The structures were relaxed with r²SCAN+rVV10, and any other method is a single point on those. This sort of step missed our check against measurements. Against 6 measured segregation enthalpies on Si(001) and Ge(001), r²SCAN+rVV10 was off by 0.29 eV on average (53% of their mean size), and too low in 4. On the same structures the error was 0.30 eV (53%) in HSE06-D3(BJ), 0.26 eV (47%) in rev-vdW-DF2, 0.28 eV (51%) in RPBE. Of 9 differences over 0.3 eV between those cases, r²SCAN+rVV10 had the right sign in 8, and was off by 0.39 eV (72%) on average. The references are all one laboratory's, from growth that may not have reached equilibrium, and no compound was checked. RPBE has no dispersion term, so can put a state that dispersion binds, as it does a large adsorbed molecule, far too high. The methods' agreement is therefore also counted without it. "], "members": [{"member": "Cl", "note": "Its own record lists a doubt.", "r²SCAN+rVV10": -0.9, "HSE06-D3(BJ)": -0.92, "rev-vdW-DF2": -0.9, "RPBE": -1.01}, {"member": "H", "note": "Its own record lists a doubt.", "r²SCAN+rVV10": -0.76, "HSE06-D3(BJ)": -0.91, "rev-vdW-DF2": -0.71, "RPBE": -0.82}], "agreement": {"margin": 0.03, "all methods but RPBE": {"on_each_member's_sign": {"agree": 2, "disagree": 0}, "on_each_pair's_order": {"agree": 0, "disagree": 0, "too_close_to_tell": 1}}, "all methods": {"on_each_member's_sign": {"agree": 2, "disagree": 0}, "on_each_pair's_order": {"agree": 0, "disagree": 0, "too_close_to_tell": 1}}, "HSE06-D3(BJ) against r²SCAN+rVV10": {"on_each_member's_sign": {"agree": 2, "disagree": 0}, "on_each_pair's_order": {"agree": 0, "disagree": 0, "too_close_to_tell": 1}, "mean_difference": -0.085, "mean_absolute_difference_as_percent_of_the_mean_size": 10.2, "mean_absolute_difference_in_changes_between_members_as_percent_of_their_mean_size": 92.9}, "rev-vdW-DF2 against r²SCAN+rVV10": {"on_each_member's_sign": {"agree": 2, "disagree": 0}, "on_each_pair's_order": {"agree": 1, "disagree": 0}, "mean_difference": 0.025, "mean_absolute_difference_as_percent_of_the_mean_size": 3.0, "mean_absolute_difference_in_changes_between_members_as_percent_of_their_mean_size": 35.7}, "RPBE against r²SCAN+rVV10": {"on_each_member's_sign": {"agree": 2, "disagree": 0}, "on_each_pair's_order": {"agree": 1, "disagree": 0}, "mean_difference": -0.085, "mean_absolute_difference_as_percent_of_the_mean_size": 10.2, "mean_absolute_difference_in_changes_between_members_as_percent_of_their_mean_size": 35.7}}}, {"quantity": "the segregation energy from a deep layer to the lowest site in the second outermost layer of the atoms that it replaces, with any cover left in place, in eV", "methods_and_checks": ["Plane-wave PAW DFT on slabs in the DFT code, with no zero-point terms. The structures were relaxed with r²SCAN+rVV10, and any other method is a single point on those. This sort of step missed our check against measurements. Against 6 measured segregation enthalpies on Si(001) and Ge(001), r²SCAN+rVV10 was off by 0.29 eV on average (53% of their mean size), and too low in 4. On the same structures the error was 0.30 eV (53%) in HSE06-D3(BJ), 0.26 eV (47%) in rev-vdW-DF2, 0.28 eV (51%) in RPBE. Of 9 differences over 0.3 eV between those cases, r²SCAN+rVV10 had the right sign in 8, and was off by 0.39 eV (72%) on average. The references are all one laboratory's, from growth that may not have reached equilibrium, and no compound was checked. RPBE has no dispersion term, so can put a state that dispersion binds, as it does a large adsorbed molecule, far too high. The methods' agreement is therefore also counted without it. "], "members": [{"member": "Cl", "note": "Its own record lists a doubt.", "r²SCAN+rVV10": -0.97, "HSE06-D3(BJ)": -1.04, "rev-vdW-DF2": -1.19, "RPBE": -1.28}, {"member": "H", "note": "Its own record lists a doubt.", "r²SCAN+rVV10": -0.46, "HSE06-D3(BJ)": -0.54, "rev-vdW-DF2": -0.51, "RPBE": -0.67}], "agreement": {"margin": 0.03, "all methods but RPBE": {"on_each_member's_sign": {"agree": 2, "disagree": 0}, "on_each_pair's_order": {"agree": 1, "disagree": 0}}, "all methods": {"on_each_member's_sign": {"agree": 2, "disagree": 0}, "on_each_pair's_order": {"agree": 1, "disagree": 0}}, "HSE06-D3(BJ) against r²SCAN+rVV10": {"on_each_member's_sign": {"agree": 2, "disagree": 0}, "on_each_pair's_order": {"agree": 1, "disagree": 0}, "mean_difference": -0.075, "mean_absolute_difference_as_percent_of_the_mean_size": 10.5, "mean_absolute_difference_in_changes_between_members_as_percent_of_their_mean_size": 2.0}, "rev-vdW-DF2 against r²SCAN+rVV10": {"on_each_member's_sign": {"agree": 2, "disagree": 0}, "on_each_pair's_order": {"agree": 1, "disagree": 0}, "mean_difference": -0.135, "mean_absolute_difference_as_percent_of_the_mean_size": 18.9, "mean_absolute_difference_in_changes_between_members_as_percent_of_their_mean_size": 33.3}, "RPBE against r²SCAN+rVV10": {"on_each_member's_sign": {"agree": 2, "disagree": 0}, "on_each_pair's_order": {"agree": 1, "disagree": 0}, "mean_difference": -0.26, "mean_absolute_difference_as_percent_of_the_mean_size": 36.4, "mean_absolute_difference_in_changes_between_members_as_percent_of_their_mean_size": 19.6}}}, {"quantity": "the segregation energy from a deep layer to a bare top site, whose covering atom goes to the gas as half a molecule, in eV", "methods_and_checks": ["Plane-wave PAW DFT on slabs in the DFT code, with no zero-point terms. The structures were relaxed with r²SCAN+rVV10, and any other method is a single point on those. This sort of step missed our check against measurements. Against 6 measured segregation enthalpies on Si(001) and Ge(001), r²SCAN+rVV10 was off by 0.29 eV on average (53% of their mean size), and too low in 4. On the same structures the error was 0.30 eV (53%) in HSE06-D3(BJ), 0.26 eV (47%) in rev-vdW-DF2, 0.28 eV (51%) in RPBE. Of 9 differences over 0.3 eV between those cases, r²SCAN+rVV10 had the right sign in 8, and was off by 0.39 eV (72%) on average. The references are all one laboratory's, from growth that may not have reached equilibrium, and no compound was checked. RPBE has no dispersion term, so can put a state that dispersion binds, as it does a large adsorbed molecule, far too high. The methods' agreement is therefore also counted without it. "], "members": [{"member": "Cl", "note": "Its own record lists a doubt. The program warned of one of its states in HSE06-D3(BJ).", "r²SCAN+rVV10": -0.12, "HSE06-D3(BJ)": -0.13, "rev-vdW-DF2": -0.3, "RPBE": -0.89}, {"member": "H", "note": "Its own record lists a doubt.", "r²SCAN+rVV10": -1.24, "HSE06-D3(BJ)": -1.33, "rev-vdW-DF2": -1.08, "RPBE": -1.31}], "agreement": {"margin": 0.03, "all methods but RPBE": {"on_each_member's_sign": {"agree": 2, "disagree": 0}, "on_each_pair's_order": {"agree": 1, "disagree": 0}}, "all methods": {"on_each_member's_sign": {"agree": 2, "disagree": 0}, "on_each_pair's_order": {"agree": 1, "disagree": 0}}, "HSE06-D3(BJ) against r²SCAN+rVV10": {"on_each_member's_sign": {"agree": 2, "disagree": 0}, "on_each_pair's_order": {"agree": 1, "disagree": 0}, "mean_difference": -0.05, "mean_absolute_difference_as_percent_of_the_mean_size": 7.4, "mean_absolute_difference_in_changes_between_members_as_percent_of_their_mean_size": 7.1}, "rev-vdW-DF2 against r²SCAN+rVV10": {"on_each_member's_sign": {"agree": 2, "disagree": 0}, "on_each_pair's_order": {"agree": 1, "disagree": 0}, "mean_difference": -0.01, "mean_absolute_difference_as_percent_of_the_mean_size": 25.0, "mean_absolute_difference_in_changes_between_members_as_percent_of_their_mean_size": 30.4}, "RPBE against r²SCAN+rVV10": {"on_each_member's_sign": {"agree": 2, "disagree": 0}, "on_each_pair's_order": {"agree": 1, "disagree": 0}, "mean_difference": -0.42, "mean_absolute_difference_as_percent_of_the_mean_size": 61.8, "mean_absolute_difference_in_changes_between_members_as_percent_of_their_mean_size": 62.5}}}]}